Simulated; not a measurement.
{"formula": "La2O2Te", "space_group": "I4/mmm", "property": "point defect", "of": {"defect": "Te on O's site"}, "method": {"name": "HSE06 supercell at one k-point, with the atoms held where r²SCAN left them after a search in PBEsol, and corrected for its size", "program": "VASP 6.6.1, with our DFT code for the band gap and the permittivities, and pydefect 0.10.1 for the correction", "known_error": "This sort of defect wasn't checked systematically, but donors' levels deeper than 0.1 eV were 0.3 eV from measured ones on average, and anion vacancies' 0.5 eV; it binds localised holes less deeply than our study in r²SCAN, by up to 2 eV in the widest gaps."}, "notes": ["Charges from +2 to −2 were calculated, in a supercell of 60 atoms whose images lie 11.7 Å apart. There, at one mean-value k-point, away from Γ, VASP relaxed 14 defect structures with PBEsol, and then, with r²SCAN, the best at each charge that the defect held. A relaxation stops, often at its first step in the second functional, once it is predicted to gain under 4 meV more in the first or 8 meV in the second, and that gain is counted. One that runs out of steps may have up to 50 meV left. The size correction (after Kumagai and Oba) uses a static permittivity of 16 to 24 by axis.", "An electron that might trap itself beside it wasn't sought. Only the nearest neighbours are listed, so longer bonds may be left out.", "The remaining notes are on the crystal's structure and ground state.", "The gap in r²SCAN is typically 20 to 30% too narrow, by our tests.", "With spin–orbit coupling a gap in r²SCAN is usually too narrow, so it needn't be nearer the real one than the gap without."], "caution": "Some of these results are doubtful; see the notes after them.", "structure": {"cell": {"a": 4.131, "c": 13.159}, "sites": [["La", "4e", 0, 0, 0.3409], ["O", "4d", 0, 0.5, 0.25], ["Te", "2a", 0, 0, 0]], "relaxed_in": "r²SCAN", "starting_structure": "a measured one from the Crystallography Open Database"}, "values": {"host_band_gap_eV": 2.78, "stable_charges": [2, 0], "transition_levels": [{"charges": "+2/0", "above_valence_band_eV": 0.33, "below_conduction_band_eV": 2.45}]}, "ground_state": {"method": "r²SCAN", "program": "our DFT code", "energy_above_hull_meV_per_atom": 0, "magnetic_order": "none"}, "notes_on_the_results": {"notes": ["VASP then ran HSE06 on four of the defect's structures and on the perfect cell, with the atoms held. Those are the states that were stable in r²SCAN or might become so, and the hybrid hasn't tested any other charge. The valence-band top is the perfect cell's highest level, moved by r²SCAN's step from its k-point to the true top, and the gap of 2.8 eV is HSE06's by our DFT code. These values leave out spin–orbit coupling, which narrows the ground state's gap by 0.19 eV.", "As the Fermi level rises through the gap, the defect's charge goes from +2 to 0. (+2/0) lies 0.33 eV above the valence-band top and 2.45 eV below the conduction-band bottom. It takes more than one electron at once (negative U), and there the charge +1 lies 0.11 eV higher. No negative state was found to be stable in the gap.", "Counting from the valence-band top, the study from r²SCAN's energies, in the same gap, has (+2/+1) unsettled at 0.25 eV; (+1/0) at 0.31 eV. That study's energy at a charge of +1 isn't plain r²SCAN's, whose self-interaction tends to spread a carrier. The trapped hole's energy is taken from its orbital, as calculated in the same structure without that carrier.", "At a charge of 0, it has 4 La at 2.85 Å and 4 O at 3.05 to 3.09 Å, where O had 4 La at 2.39 Å and 4 O at 2.92 Å. At a charge of +2, it has 1 Te at 2.77 Å, 4 La at 2.84 to 3.17 Å and 4 O at 3.03 to 3.24 Å, where O had 4 La at 2.39 Å and 4 O at 2.92 Å, and lies 0.9 Å off the site, and 2 La atoms have moved 0.7 to 0.8 Å away from the defect's site.", "With self-interaction taken out, the study in r²SCAN traps a hole 0.31 eV from the valence-band top, at a charge of +1. Methods can differ by half an eV or more on such a carrier, even on one structure.", "Much of the conduction-band bottom lies on La, whose 4f levels r²SCAN misplaces, so the defect's levels are less sure than usual.", "HSE06 often makes so wide a gap too narrow, by a few tenths of an eV or, in the widest, by over 2 eV, so levels may lie further from one edge or both than is given, and one just inside the true gap may be missed."]}, "run_times": {"this_property": ["Our DFT code, r²SCAN single point (5 atoms, 100 k-points): 5 s on 4 vCPUs (AMD EPYC).", "Our DFT code, HSE06 single point with band energies (5 atoms, 147 k-points, bands at 4 k-points): 54 s on 16 vCPUs (AMD EPYC).", "Our DFT code, r²SCAN single point with band energies (5 atoms, 147 k-points, bands at 4 k-points): 6 s on 4 vCPUs (AMD EPYC).", "Our DFT code, r²SCAN DFPT Γ-point phonons, permittivity and Born charges with their ground state (5 atoms, 147 k-points, further k-points of its own for the field's response): 46 s on 4 vCPUs (AMD EPYC).", "pydefect, finite-size charge corrections, 21 runs: 2 to 4 s each on 4 vCPUs, summing to 48 s.", "Its runs, timed or not, include those on the perfect crystal, and the semilocal search for the defect's structures."]}}